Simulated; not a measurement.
{"material": "amorphous SiO₂/largely crystalline HfO₂ with an oxide layer of 50% Al and 50% Po", "family": "dipole layers between amorphous silica and largely crystalline hafnia", "design": {"dopant": "Al", "codopant": "Po", "share": 50}, "added_cations_1e14_per_cm2": {"Al": 3.63, "Po": 3.63}, "method": "Learned potentials made this structure. NEP89 quenched the two films, and PET-MAD relaxed them, and then, with every mass set to 25 u, melted the middle of the stack at 5000 K, held it at 3200 K for 4.5 ps, cooled it to 1400 K in 9 ps and then to 100 K, and relaxed it. r²SCAN at 500 eV (PAW, Γ point, dipole correction) then relaxed it for up to 12 steps, towards 0.12 eV/Å. Atoms tagged 0 stayed where the potentials put them, and those tagged 2 moved as one body. The undoped stacks' and crystalline oxides' values were calculated beforehand in the DFT code, with the same PAW files. A threshold shift is the vacuum step of a blank, which is the same stack with a layer of HfO₂, less this stack's.", "check_against_measurements": "This method missed its check: for six elements, differences between mean shifts were 0.32 V off, where 0.25 was allowed and predicting no change gives 0.44. That supports a large change's direction, and not its size. The other quantities are unchecked. Measured with Al alone, in other stacks: +40 mV for each 10¹⁴/cm² (Suarez-Segovia et al., IEEE Electron Device Letters), and +0.12 V for 0.56 nm of its oxide (Zheng et al., IEEE Transactions on Electron Devices, 2022). No measured shift was compared for Po.", "limits": "There is no silicon channel, gate metal or fixed charge, and the layer was put at the interface by hand. The potentials have no explicit long-range electrostatics. PET-MAD's energies favour large dipoles more than r²SCAN's do, so it probably exaggerates differences between layers. The slab's free faces can set its gap. The melt's height is fixed by an assumed volume for each oxide, which the added thickness mostly repeats.", "note": "This is one small glass. Its step scatters from glass to glass by 0.6 to 1.2 V, depending on the layer, so only the mean of many is a prediction. A state's shares are as the DFT code divides it among the atoms, and another division would give other shares.", "zero_of_the_shifts": "The blank only adds HfO₂ to HfO₂, which should shift nothing, yet its vacuum step lies 0.26 ± 0.05 V from that of the stack with no layer, for an unknown cause. So the zero of these shifts is unsure by about that much, and those from the blank were mostly more negative than the measured ones.", "threshold_shift_of_all_cells_V": {"mean": -0.625, "standard_error": 0.078, "cells": 123, "mean_from_the_stack_with_no_layer": -0.358}, "r2SCAN": {"vacuum_step_hafnia_less_silica_eV": 0.0, "slab_gap_eV": 2.785, "highest_filled_state_shares": {"Si": 0.0, "O": 0.95, "Hf": 0.04, "Po": 0.0, "Al": 0.0}, "lowest_empty_state_shares": {"Si": 0.02, "O": 0.46, "Hf": 0.02, "Po": 0.5, "Al": 0.0}, "threshold_shift_V": -1.913, "largest_force_left_eV_per_angstrom": 0.509, "dopants": {"Al": {"effective_coordination_number": 4.38, "oxygen_bond_angstrom": 1.812, "share_of_its_oxygens_on_Si": 0.29, "share_of_its_oxygens_on_Hf": 0.76}, "Po": {"effective_coordination_number": 3.75, "oxygen_bond_angstrom": 2.068, "share_of_its_oxygens_on_Si": 0.56, "share_of_its_oxygens_on_Hf": 0.5}}, "Si_O_Si_bridges": 39, "oxygens_on_one_Si": 19, "O_O_bonds": 0}, "structure_from_the_learned_potentials": {"cell_angstrom": [10.5, 10.5, 29.0], "elements": "Si Si O O O O Si Si O Si Si Si O O Si O O O O O Si Si Si O Si Si O O Si Si O Si O O O O O Si Si O O O O O O O O O O O Si O Si O O O Si O O O Si O O O O O O O O Si Si O O O O O O O O Hf Hf O Hf Hf O O Hf O O Hf Hf O O O Hf O O O O O O O Hf O O Hf Hf Hf Hf O O Hf Hf O O O Hf Hf O O O O O O Hf O O Hf Hf O O O O Hf O O Hf O O O Hf O Hf O Po O O O O O O Al Po O O Po O O O O O Po Al Al O Al", "tags": "0101000101110111110101010110000011101111000110111011010110100001100110101222221122222221122112121212111111122221122122211121221212122111112211111111111111111111111111", "positions_angstrom": [[0.085, 1.847, 6.261], [1.412, 8.604, 9.409], [5.733, 1.923, 8.924], [9.486, 10.409, 11.06], [9.48, 2.924, 5.63], [9.494, 8.159, 6.201], [8.336, 3.964, 6.257], [6.846, 2.38, 15.703], [6.788, 7.422, 5.972], [9.909, 7.221, 13.788], [5.566, 1.53, 10.585], [3.25, 10.226, 11.549], [6.843, 3.628, 5.682], [3.496, 7.438, 14.205], [1.733, 0.357, 14.126], [7.396, 6.362, 16.457], [5.721, 7.335, 12.086], [2.406, 9.511, 10.299], [8.656, 5.58, 6.153], [8.748, 4.432, 18.156], [0.212, 9.227, 6.552], [8.019, 6.88, 9.805], [4.4, 2.756, 8.529], [4.912, 4.82, 13.549], [8.275, 7.118, 6.633], [8.644, 5.091, 12.007], [4.234, 9.449, 12.534], [4.267, 8.167, 5.19], [3.259, 9.254, 5.94], [3.869, 7.798, 8.308], [1.657, 8.867, 5.829], [5.261, 3.991, 5.944], [6.812, 0.606, 11.029], [6.568, 6.22, 9.816], [1.844, 9.462, 14.93], [4.216, 2.88, 5.318], [0.178, 0.851, 14.041], [8.36, 1.059, 11.247], [5.336, 6.737, 10.689], [8.98, 5.802, 10.554], [1.594, 2.156, 5.712], [10.28, 0.24, 6.065], [2.362, 7.375, 8.736], [4.579, 5.311, 11.048], [0.545, 5.002, 16.497], [8.092, 7.309, 8.254], [8.572, 1.988, 9.913], [9.806, 8.535, 12.842], [10.363, 3.769, 9.538], [3.715, 9.208, 7.511], [5.515, 4.368, 12.085], [4.612, 7.832, 9.732], [5.203, 6.975, 5.869], [8.385, 1.794, 15.694], [8.313, 3.641, 7.838], [4.163, 0.767, 10.701], [9.574, 8.819, 11.273], [0.012, 2.103, 7.863], [0.294, 8.083, 10.459], [4.516, 6.73, 7.309], [3.172, 1.799, 5.989], [5.078, 5.465, 5.244], [3.427, 1.845, 7.6], [7.074, 4.724, 12.037], [1.615, 4.536, 11.58], [3.462, 0.288, 5.433], [4.916, 3.97, 7.556], [8.879, 8.081, 17.9], [5.431, 2.843, 11.552], [9.313, 2.744, 8.731], [5.165, 2.892, 17.92], [0.502, 9.185, 8.171], [10.236, 0.648, 18.6], [4.284, 4.277, 21.997], [1.808, 2.522, 23.755], [4.617, 6.026, 23.809], [9.867, 2.519, 23.81], [1.808, 6.024, 23.756], [4.148, 9.79, 16.467], [1.694, 4.217, 19.722], [3.174, 9.523, 22.282], [7.057, 9.525, 23.754], [5.762, 7.772, 23.384], [0.51, 4.269, 23.384], [4.284, 0.774, 21.998], [1.756, 7.774, 21.796], [0.509, 7.77, 23.383], [2.692, 4.479, 17.994], [5.2, 4.469, 16.976], [0.513, 0.77, 23.385], [8.425, 9.522, 22.282], [2.338, 4.24, 14.552], [5.714, 1.352, 15.218], [9.537, 0.771, 21.997], [4.126, 9.915, 18.591], [7.007, 7.77, 21.796], [2.722, 2.498, 20.209], [1.808, 9.522, 23.755], [0.503, 6.0, 19.348], [7.058, 6.025, 23.756], [8.033, 0.32, 18.046], [2.933, 9.576, 20.209], [7.283, 4.564, 19.564], [5.314, 3.873, 19.248], [4.228, 6.578, 16.399], [1.755, 7.73, 19.483], [1.933, 3.49, 16.347], [3.173, 6.026, 22.282], [5.759, 0.773, 23.384], [4.616, 9.523, 23.809], [7.054, 2.522, 23.754], [2.815, 8.149, 16.139], [9.287, 2.268, 17.864], [9.867, 6.02, 23.807], [1.757, 4.273, 21.799], [8.829, 6.171, 13.218], [8.424, 2.52, 22.283], [8.424, 6.021, 22.282], [4.614, 2.526, 23.81], [8.22, 9.37, 20.193], [2.136, 0.369, 12.533], [3.044, 5.998, 20.103], [9.534, 4.269, 21.998], [7.953, 2.498, 19.954], [3.174, 2.525, 22.282], [7.006, 0.772, 21.798], [3.898, 2.397, 16.963], [5.759, 4.274, 23.385], [5.809, 5.526, 15.382], [7.004, 4.274, 21.799], [8.196, 6.236, 20.228], [1.757, 0.775, 21.797], [9.535, 7.772, 21.995], [10.023, 6.159, 17.603], [0.421, 9.159, 19.682], [6.045, 6.43, 19.172], [6.936, 0.608, 19.625], [3.507, 7.936, 18.307], [4.285, 7.775, 21.995], [9.867, 9.52, 23.809], [1.432, 0.846, 19.661], [9.58, 3.842, 12.275], [4.317, 5.849, 18.323], [1.225, 7.571, 17.364], [9.636, 2.585, 14.066], [2.496, 0.483, 18.122], [0.342, 2.874, 19.217], [8.193, 8.238, 10.667], [6.128, 7.658, 14.651], [0.887, 6.624, 13.911], [2.658, 1.439, 14.947], [7.01, 7.786, 19.954], [2.618, 5.699, 13.232], [8.374, 1.594, 12.78], [5.9, 9.233, 19.441], [1.714, 4.57, 9.653], [0.291, 2.413, 16.52], [3.36, 3.285, 9.661], [6.716, 2.572, 17.352], [5.193, 1.268, 18.813], [6.916, 3.83, 14.996], [7.659, 8.302, 16.066], [4.947, 8.137, 13.388], [4.11, 1.006, 15.838], [9.469, 7.644, 15.314], [9.389, 9.583, 18.812]]}, "structure_after_r2SCAN": {"cell_angstrom": [10.5, 10.5, 29.0], "elements": "Si Si O O O O Si Si O Si Si Si O O Si O O O O O Si Si Si O Si Si O O Si Si O Si O O O O O Si Si O O O O O O O O O O O Si O Si O O O Si O O O Si O O O O O O O O Si Si O O O O O O O O Hf Hf O Hf Hf O O Hf O O Hf Hf O O O Hf O O O O O O O Hf O O Hf Hf Hf Hf O O Hf Hf O O O Hf Hf O O O O O O Hf O O Hf Hf O O O O Hf O O Hf O O O Hf O Hf O Po O O O O O O Al Po O O Po O O O O O Po Al Al O Al", "tags": "0101000101110111110101010110000011101111000110111011010110100001100110101222221122222221122112121212111111122221122122211121221212122111112211111111111111111111111111", "positions_angstrom": [[0.085, 1.847, 6.261], [1.384, 8.564, 9.404], [5.733, 1.923, 8.924], [9.447, 10.311, 10.974], [9.48, 2.924, 5.63], [9.494, 8.159, 6.201], [8.336, 3.964, 6.257], [6.756, 2.263, 15.493], [6.788, 7.422, 5.972], [9.95, 7.099, 13.676], [5.556, 1.441, 10.542], [3.25, 10.174, 11.497], [6.843, 3.628, 5.682], [3.454, 7.287, 13.974], [1.628, 0.241, 14.004], [7.449, 6.301, 16.315], [5.76, 7.244, 12.016], [2.391, 9.447, 10.28], [8.656, 5.58, 6.153], [8.642, 4.336, 17.929], [0.212, 9.227, 6.552], [8.006, 6.792, 9.778], [4.4, 2.756, 8.529], [4.942, 4.732, 13.464], [8.275, 7.118, 6.633], [8.724, 4.96, 11.909], [4.25, 9.404, 12.47], [4.267, 8.167, 5.19], [3.259, 9.254, 5.94], [3.869, 7.798, 8.308], [1.657, 8.867, 5.829], [5.261, 3.991, 5.944], [6.784, 0.467, 10.898], [6.56, 6.125, 9.716], [1.778, 9.31, 14.722], [4.216, 2.88, 5.318], [0.072, 0.69, 13.88], [8.318, 0.958, 11.147], [5.355, 6.633, 10.63], [8.98, 5.691, 10.446], [1.594, 2.156, 5.712], [10.28, 0.24, 6.065], [2.362, 7.375, 8.736], [4.644, 5.197, 10.995], [0.457, 4.89, 16.31], [8.092, 7.309, 8.254], [8.552, 1.918, 9.843], [9.824, 8.456, 12.793], [10.374, 3.729, 9.558], [3.715, 9.208, 7.511], [5.58, 4.26, 12.027], [4.619, 7.767, 9.722], [5.203, 6.975, 5.869], [8.257, 1.602, 15.475], [8.313, 3.641, 7.838], [4.137, 0.706, 10.612], [9.545, 8.73, 11.234], [0.012, 2.103, 7.863], [0.249, 8.004, 10.397], [4.516, 6.73, 7.309], [3.172, 1.799, 5.989], [5.078, 5.465, 5.244], [3.427, 1.845, 7.6], [7.149, 4.56, 11.937], [1.584, 5.239, 11.076], [3.462, 0.288, 5.433], [4.916, 3.97, 7.556], [8.824, 8.051, 17.696], [5.431, 2.722, 11.541], [9.313, 2.744, 8.731], [5.104, 2.802, 17.739], [0.502, 9.185, 8.171], [10.19, 0.584, 18.342], [4.178, 4.219, 21.764], [1.702, 2.463, 23.522], [4.511, 5.968, 23.576], [9.761, 2.461, 23.577], [1.702, 5.966, 23.523], [4.078, 9.694, 16.255], [1.579, 4.158, 19.499], [3.068, 9.465, 22.049], [6.951, 9.467, 23.521], [5.656, 7.714, 23.151], [0.404, 4.211, 23.152], [4.178, 0.716, 21.765], [1.65, 7.716, 21.564], [0.403, 7.712, 23.151], [2.62, 4.396, 17.786], [5.208, 4.397, 16.829], [0.407, 0.712, 23.152], [8.319, 9.464, 22.049], [2.3, 4.079, 14.427], [5.581, 1.296, 14.985], [9.431, 0.713, 21.764], [4.053, 9.824, 18.377], [6.901, 7.712, 21.564], [2.619, 2.438, 19.969], [1.702, 9.464, 23.522], [0.394, 5.928, 19.102], [6.952, 5.967, 23.524], [7.965, 0.234, 17.842], [2.842, 9.531, 19.964], [7.182, 4.498, 19.355], [5.232, 3.767, 19.077], [4.159, 6.452, 16.188], [1.639, 7.646, 19.244], [1.83, 3.354, 16.195], [3.067, 5.968, 22.05], [5.653, 0.714, 23.152], [4.51, 9.465, 23.576], [6.948, 2.464, 23.521], [2.75, 8.027, 15.953], [9.164, 2.18, 17.668], [9.761, 5.962, 23.574], [1.651, 4.215, 21.566], [8.844, 6.085, 13.091], [8.318, 2.462, 22.05], [8.318, 5.963, 22.049], [4.508, 2.468, 23.577], [8.131, 9.312, 19.966], [2.128, 0.34, 12.444], [2.935, 5.936, 19.874], [9.428, 4.21, 21.765], [7.879, 2.413, 19.713], [3.068, 2.467, 22.049], [6.9, 0.714, 21.565], [3.844, 2.348, 16.764], [5.653, 4.216, 23.153], [5.83, 5.447, 15.264], [6.898, 4.216, 21.566], [8.105, 6.18, 19.974], [1.651, 0.717, 21.564], [9.429, 7.714, 21.762], [9.876, 6.038, 17.359], [0.343, 9.104, 19.463], [5.944, 6.351, 18.959], [6.852, 0.532, 19.418], [3.429, 7.851, 18.086], [4.179, 7.717, 21.763], [9.761, 9.462, 23.576], [1.379, 0.771, 19.42], [9.724, 3.779, 12.231], [4.211, 5.762, 18.131], [1.162, 7.485, 17.148], [9.562, 2.428, 13.994], [2.441, 0.439, 17.867], [0.266, 2.828, 18.911], [8.152, 8.114, 10.694], [6.086, 7.611, 14.575], [0.92, 6.494, 13.77], [2.498, 1.33, 14.868], [6.922, 7.708, 19.734], [2.625, 5.55, 13.109], [8.293, 1.545, 12.638], [5.822, 9.147, 19.206], [1.674, 4.573, 9.282], [0.11, 2.341, 16.226], [3.316, 3.326, 9.618], [6.637, 2.442, 17.142], [5.114, 1.177, 18.6], [6.925, 3.737, 14.846], [7.72, 8.231, 15.881], [4.933, 8.045, 13.282], [4.005, 0.924, 15.677], [9.498, 7.488, 15.204], [9.324, 9.545, 18.609]]}, "run_times": ["melt and quench of 2 cells with the learned potential PET-MAD, 64 runs (166 atoms): 2,505 to 5,119 s each on 4 vCPUs (AMD EPYC, Intel Xeon).", "r²SCAN relaxation, 127 runs (166 atoms): 404 to 3,787 s each on 16 vCPUs (AMD EPYC, Intel Xeon).", "HSE06 single point, 4 runs (166 atoms): 652 to 1,815 s each on 16 vCPUs (AMD EPYC, Intel Xeon)."]}